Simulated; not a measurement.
{"subject": "A step of wet etching: the Si–Ge bond of SiH₂(GeH₃)–GeH₃, attacked in water by Cl₂, as an oxidant, with 3 further water molecules", "context": "The cluster is a free molecule that stands for one site of SiGe, with no lattice to hold it. The etchant is met in HCl with an oxidant. Clusters and etchants are crossed systematically, so this needn't be a workable etch, and one step's rate isn't a film's etch rate.", "cluster_smiles": "[GeH3][SiH2:1][GeH3:2]", "etchant_smiles": "[Cl:3][Cl:4]", "numbered_atoms": "1 is the centre, 2 leaves it, and 3 or an atom like it attacks, and parts from 4. Protons on N, O, S and halogens are free to move, so the names are of the starting forms.", "total_charge": 0, "method": {"search": "A learned potential (OrbMol-v2), with a correction for the solvent that we fitted to DFT, searched at random for the complexes, intermediates and saddles, with protons passing directly or by way of the other molecules. It kept only paths on which the named etchant breaks the named bond, though a water may bind the centre too, and which leave the cluster's other bonds whole. So an attack by another of the molecules, on another bond or on a capping group may be faster. Most of that search ran on a quicker network that we taught to copy the potential, which then refined the lowest. All structures are closed shells, so no path by way of radicals, or of the solid's own electrons and holes, was searched.", "structures_and_vibrations": "B3LYP-D4 in PySCF, in a C-PCM continuum of water with SMD's radii (but at least 2 Å for metals), then converged the lowest candidates, followed each saddle downhill to both its ends by relaxations in short steps, and gave the vibrations, by differences of its forces. Its basis is def2-SVP on H to F, and def2-TZVP on heavier atoms without the main groups' f functions, with diffuse functions on N, chalcogens and halogens. Every structure, vibration and energy here is from DFT or beyond. ", "energies": "Final energies are single points by PySCF, in the def2-TZVPD basis with density fitting, in SMD's continuum of water at 25 °C, with SMD18's radii for Br and I and at least 2 Å for each metal. Elements past Kr have def2's scalar-relativistic core potentials, and there is no other relativity, no spin–orbit coupling and no counterpoise correction. The second continuum is C-PCM, with 1.2 times the van der Waals radii (1.32 Å for H, and at least 2.4 Å for metals) and no surface tensions. The values in a vacuum are on the same structures. There most ions with two or more negative charges don't bind their last electrons, which only the basis holds in. CCSD(T) is a composite estimate of its basis limit in a vacuum, with ωB97M-V's solvation energy added: Hartree–Fock in quadruple zeta, MP2's correlation extrapolated from triple and quadruple zeta (both by PySCF), and Psi4's DLPNO-CCSD(T) less its local MP2 in triple zeta, with its normal cut-offs, but for a tight one on pairs and looser ones on triples. The bases are jun-cc-pV(n+d)Z for H, B to F and Al to Cl, cc-pwCVnZ for the d block, and aug-cc-pwCVnZ less its highest diffuse shell for the heavier p block, with core potentials from Cu on. The d block's outer cores and the heavier p block's d shells are correlated, and other cores are frozen. On 14 small reactions of ours, the local approximation was 0.014 eV (0.6% of their mean size) from canonical CCSD(T) on average, and at most 0.04 eV (3%), and bound every complex a little too weakly.", "charges_and_bond_orders": "Charges, Wiberg's bond orders (both in intrinsic atomic orbitals) and frontier levels are ωB97M-V's in SMD. Atoms are numbered by their lines in that point's own structure, and angles are in degrees.", "free_energies": "A free energy adds to each method's energy the zero-point and thermal terms of a rigid rotor and harmonic oscillator, with Grimme's free-rotor entropy for soft modes, at 1 mol/L. Each state is the lowest arrangement that was found for it, with no symmetry number or entropy of conformers, so values are for one bond. Changes of conformer and of hydrogen bonds, the moves of protons away from an intermediate's centre or within the reactants' and products' complexes, and a metal's uptake of water are all taken to be fast.", "barriers_and_rates": "The barrier is the largest rise in free energy along the path, from the separate reactants, their complex, or any intermediate that is reached before that rise's top. B3LYP-D4, with estimated thermal terms, judges which minima off the path are so reached. But where such a minimum seemed deep enough to raise the barrier, and its way in lay within about 30 kJ/mol of that top, ωB97M-V at 25 °C settles it for all methods. Every method's barrier is along the path that is lowest by ωB97M-V, which needn't be its own lowest. Rates are Eyring's, with no tunnelling or recrossing. The continuum is that of pure water at 25 °C at every temperature, which is a rough stand-in for a hot or concentrated bath, and its own entropy is counted in the energy. Bringing molecules together costs a gas's entropy here, so a barrier from the separate reactants probably grows too fast with temperature, by roughly 15 kJ/mol in 100 K, and these rates give no reliable activation energy."}, "known_errors": "These calculations missed their check against measurements, in every method. On 31 measured rates of molecules in water, ωB97M-V's barriers are 13 kJ/mol (17%) off on average, which is over a hundredfold in rate. It orders 49 of 53 clearly different pairs of molecules' rates rightly, but its differences are about as far off as the measured ones are large. Against 19 etch rates of Si, Ge and their compounds, each taken as one site's barrier, it's 27 kJ/mol (30%) off, and orders only 16 of 21 clear pairs rightly, so it doesn't predict selectivities. Its 22 activation energies are 30 kJ/mol (51%) too low on average. No molecule tested an oxidation, fluoride's attack on Si, or any bond of Si or Ge but Si–O, and nothing tested HfO₂, ZrO₂, a low-k film or any III–V compound but AlN. For bonds of Ge, ωB97M-V rightly makes SiGe slower than Si in TMAH, but with a barrier 40 kJ/mol (46%) too high. That of Ge in H₂O₂ is 57 (83%) too high, which wrongly makes it slower than Si there, though it really etches far faster. The products' complex is the lowest oxidised form that was found, which may lie further steps beyond the last saddle. In our own tests, three new searches in place of the one, with an earlier and less thorough way of following them up, moved 102 barriers by 4 kJ/mol (6%) on average, 13 of them by over 10, and by at most 26. Converging and vibrating the structures again in a triple-zeta basis on every atom moved 21 smaller cases' barriers by 1.2 kJ/mol (1.4%) on average, and by at most 4. The forces leave out the grid's response. Adding it, on a finer grid, moved 34 structures' free energies by 0.3 kJ/mol on average (0.4% of a typical barrier), and by at most 3.", "separate_reactants": {"about": "The zero of every level is the cluster alone at 1 mol/L, and the etchant together with its waters at 1 mol/L, each in the continuum.", "cluster": {"centre": "Si2", "centre's_charge": 0.28, "centre's_neighbours": [{"atoms": "Si2–Ge3", "group": "GeH₃, which leaves", "length_ang": 2.39, "bond_order": 1.0, "charge": 0.23}, {"atoms": "Si2–Ge1", "group": "GeH₃", "length_ang": 2.391, "bond_order": 1.0, "charge": 0.23, "angle_from_the_leaving_atom": 111}, {"atoms": "Si2–H7", "group": "H", "length_ang": 1.488, "bond_order": 0.96, "charge": -0.12, "angle_from_the_leaving_atom": 110}, {"atoms": "Si2–H8", "group": "H", "length_ang": 1.488, "bond_order": 0.96, "charge": -0.12, "angle_from_the_leaving_atom": 109}], "highest_filled_eV": -9.557, "lowest_empty_eV": 1.316}, "etchant_with_its_waters": {"molecules": "Cl₂ + 3 H₂O", "highest_filled_eV": -10.722, "imaginary_modes_counted_as_real_per_cm": ["30i"]}}, "mechanism": "oxidation in one step", "lowest_path_found": [{"point": "the reactants' complex", "molecules": "Ge₂SiH₈ + Cl₂ + 3 H₂O", "free_energy_at_25_C_kJ_per_mol": {"ωB97M-V": 28.9, "PBE0-D3(BJ)": 26.1, "r²SCAN-D4": 29.4, "LC-ωPBE-D3(BJ)": 28.2, "ωB97M-V in C-PCM": 42.2}, "energy_without_thermal_terms_by_ωB97M-V_kJ_per_mol": -24.2, "centre": "Si2", "centre's_charge": 0.28, "centre's_neighbours": [{"atoms": "Si2–Ge3", "group": "GeH₃, which leaves", "length_ang": 2.39, "bond_order": 1.0, "charge": 0.24}, {"atoms": "Si2–Ge1", "group": "GeH₃", "length_ang": 2.39, "bond_order": 1.0, "charge": 0.24, "angle_from_the_leaving_atom": 113}, {"atoms": "Si2–H12", "group": "H", "length_ang": 1.489, "bond_order": 0.96, "charge": -0.12, "angle_from_the_leaving_atom": 110}, {"atoms": "Si2–H13", "group": "H", "length_ang": 1.489, "bond_order": 0.96, "charge": -0.12, "angle_from_the_leaving_atom": 109}], "imaginary_modes_counted_as_real_per_cm": ["21i", "8i"]}, {"point": "saddle 1", "what": "Between the two ends of its descents, Si2–Cl4 forms, Ge3–Cl4 forms, Si2–Ge3 breaks and Cl4–Cl5 breaks.", "unstable_mode_per_cm": "190i", "that_mode_mostly_changes": ["Cl4–Cl5", "Si2–Cl4", "Ge3–Cl4"], "free_energy_at_25_C_kJ_per_mol": {"ωB97M-V": 106.9, "PBE0-D3(BJ)": 77.9, "r²SCAN-D4": 68.4, "LC-ωPBE-D3(BJ)": 120.6, "ωB97M-V in C-PCM": 131.5}, "energy_without_thermal_terms_by_ωB97M-V_kJ_per_mol": 50.0, "centre": "Si2", "centre's_charge": 0.3, "centre's_neighbours": [{"atoms": "Si2–Ge3", "group": "GeH₃(Cl), which leaves", "length_ang": 2.58, "bond_order": 0.71, "charge": 0.34}, {"atoms": "Si2–Ge1", "group": "GeH₃", "length_ang": 2.428, "bond_order": 0.9, "charge": 0.27, "angle_from_the_leaving_atom": 91}, {"atoms": "Si2–Cl4", "group": "Cl(Cl)(Ge)", "length_ang": 2.635, "bond_order": 0.27, "charge": 0.0, "hydrogen_bonds_accepted": 0, "angle_from_the_leaving_atom": 67}, {"atoms": "Si2–H12", "group": "H", "length_ang": 1.478, "bond_order": 0.96, "charge": -0.11, "angle_from_the_leaving_atom": 118}, {"atoms": "Si2–H13", "group": "H", "length_ang": 1.479, "bond_order": 0.95, "charge": -0.1, "angle_from_the_leaving_atom": 119}], "other_changing_bonds": [{"atoms": "Ge3–Cl4", "length_ang": 2.863, "bond_order": 0.18}, {"atoms": "Cl4–Cl5", "length_ang": 2.279, "bond_order": 0.62}]}, {"point": "the products' complex", "molecules": "GeSiH₆O + GeH₃Cl + Cl⁻ + H₃O⁺ + H₂O", "free_energy_at_25_C_kJ_per_mol": {"ωB97M-V": -317.7, "PBE0-D3(BJ)": -305.4, "r²SCAN-D4": -306.8, "LC-ωPBE-D3(BJ)": -321.9, "ωB97M-V in C-PCM": -307.6}, "energy_without_thermal_terms_by_ωB97M-V_kJ_per_mol": -384.5, "centre": "Si2", "centre's_charge": 0.89, "centre's_neighbours": [{"atoms": "Si2–Ge3", "group": "GeH₃(Cl), which leaves", "length_ang": 4.356, "bond_order": 0, "charge": 0.6}, {"atoms": "Si2–Ge1", "group": "GeH₃", "length_ang": 2.39, "bond_order": 0.97, "charge": 0.19}, {"atoms": "Si2–O8", "group": "OH", "length_ang": 1.678, "bond_order": 0.71, "charge": -0.86, "hydrogen_bonds_accepted": 1}, {"atoms": "Si2–H12", "group": "H", "length_ang": 1.484, "bond_order": 0.92, "charge": -0.15}, {"atoms": "Si2–H13", "group": "H", "length_ang": 1.484, "bond_order": 0.93, "charge": -0.15}], "imaginary_modes_counted_as_real_per_cm": ["18i"]}], "barrier": {"at_25_C_kJ_per_mol": {"ωB97M-V": 106.9, "PBE0-D3(BJ)": 77.9, "r²SCAN-D4": 68.4, "LC-ωPBE-D3(BJ)": 120.6, "ωB97M-V in C-PCM": 131.5}, "range_over_the_methods_kJ_per_mol": 63.1, "that_range_as_percent_of_ωB97M-V's_barrier": 59, "by_ωB97M-V_it_runs": "from the separate reactants to saddle 1", "its_parts_by_ωB97M-V_kJ_per_mol": {"energy_in_a_vacuum": 97.4, "the_continuum": -47.5, "zero_point_energy": 5.2, "thermal_enthalpy": 2.2, "minus_T_times_entropy": 49.5}, "the_same_rise_by_the_structures'_B3LYP-D4_kJ_per_mol": 83.6}, "rates": [{"celsius": 25, "barrier_by_ωB97M-V_kJ_per_mol": 106.9, "log10_of_the_rate_per_second_with_1_mol_per_L_of_etchant": {"ωB97M-V": -5.9, "PBE0-D3(BJ)": -0.9, "r²SCAN-D4": 0.8, "LC-ωPBE-D3(BJ)": -8.3, "ωB97M-V in C-PCM": -10.2}, "log10_of_the_dilute_rate_constant_from_the_separate_reactants_by_ωB97M-V_L_per_mol_s": -5.9}, {"celsius": 80, "barrier_by_ωB97M-V_kJ_per_mol": 116.5, "log10_of_the_rate_per_second_with_1_mol_per_L_of_etchant": {"ωB97M-V": -4.4, "PBE0-D3(BJ)": -0.1, "r²SCAN-D4": 1.3, "LC-ωPBE-D3(BJ)": -6.4, "ωB97M-V in C-PCM": -8.0}}], "net_reaction": {"about": "That bond's reaction with the neutral reagent, between separate molecules in the continuum with no explicit water, each at 1 mol/L but for water, which is pure. The path's own products may differ from these, as by taking up water. Against eight measured equilibria, ωB97M-V's net reactions are 28 kJ/mol (109%) too favourable for the four in which HF replaces a borate's OH, and 6 (47%) off on average for the rest.", "smiles": "ClCl + [GeH3][SiH2][GeH3] >> Cl[SiH2][GeH3] + [Cl][GeH3]", "free_energy_at_25_C_kJ_per_mol": {"ωB97M-V": -329.1, "PBE0-D3(BJ)": -316.6, "r²SCAN-D4": -323.9, "LC-ωPBE-D3(BJ)": -327.3, "CCSD(T)": -324.4, "ωB97M-V in C-PCM": -320.5}, "energy_without_thermal_terms_by_ωB97M-V_kJ_per_mol": -328.7}, "starts_in_the_search": 7507, "series": ["Si–GeH₃, with H or GeH₃ on the centre, in which what changes is the number of GeH₃ groups on the centre", "Si(GeH₃)–GeH₃, with H or OH on the centre, in which what changes is the number of OH groups on the centre", "Si(GeH₃)–GeH₃, with H or F on the centre, in which what changes is the number of F groups on the centre", "MH₂ with two M′H₃ groups, one of which leaves, in which what changes is the elements M and M′", "SiH₂(GeH₃)–GeH₃ with each etchant"], "structures_ang": {"the separate cluster": ["Ge -1.961 -0.333 0.190", "Si 0.163 0.576 0.803", "Ge 1.845 -0.081 -0.761", "H -2.370 0.162 -1.212", "H -1.897 -1.874 0.157", "H -3.062 0.081 1.189", "H 0.534 0.108 2.167", "H 0.075 2.062 0.844", "H 1.973 -1.617 -0.805", "H 3.225 0.506 -0.394", "H 1.476 0.410 -2.177"], "the reactants' complex": ["Ge 0.648 -0.371 2.832", "Si -1.667 -0.167 2.275", "Ge -2.034 0.105 -0.071", "Cl -0.012 0.721 -3.663", "Cl -0.500 2.690 -4.134", "O 2.085 -0.935 -0.903", "O 0.569 -1.592 -3.043", "O 1.552 1.721 -0.391", "H 0.823 -0.688 4.333", "H 1.304 -1.512 2.027", "H 1.411 0.936 2.534", "H -2.249 0.992 3.007", "H -2.377 -1.392 2.734", "H -3.544 0.109 -0.393", "H -1.445 1.440 -0.571", "H -1.375 -1.044 -0.858", "H 1.840 -1.414 -0.096", "H 1.894 0.013 -0.698", "H -0.279 -1.917 -2.699", "H 1.110 -1.396 -2.231", "H 1.641 1.836 0.569", "H 0.606 1.865 -0.559"], "saddle 1": ["Ge -1.232 -2.281 -1.619", "Si -0.714 0.078 -1.371", "Ge -1.883 0.132 0.928", "Cl -0.842 2.490 -0.318", "Cl -0.478 4.739 -0.361", "O 1.470 -1.753 1.271", "O 2.966 2.108 -0.293", "O 1.833 0.905 1.925", "H -0.421 -3.101 -0.602", "H -2.738 -2.496 -1.389", "H -0.852 -2.675 -3.062", "H 0.755 0.236 -1.403", "H -1.373 0.745 -2.515", "H -1.331 0.954 2.094", "H -1.695 -1.369 1.227", "H -3.339 0.467 0.581", "H 0.540 -2.033 1.267", "H 1.770 -1.916 0.363", "H 2.531 1.684 0.485", "H 2.416 1.848 -1.047", "H 1.653 -0.039 1.697", "H 0.964 1.277 2.140"], "the products' complex": ["Ge 2.777 -0.809 -0.063", "Si 1.929 1.265 0.768", "Ge -0.741 0.009 -2.436", "Cl -1.978 2.065 -0.441", "Cl 0.134 -1.479 -3.908", "O -0.893 -0.994 2.058", "O -3.024 -0.543 0.861", "O 0.331 1.088 1.251", "H 4.311 -0.730 -0.213", "H 2.448 -1.946 0.927", "H 2.171 -1.166 -1.432", "H 2.699 1.690 1.965", "H 1.988 2.337 -0.257", "H 0.312 1.113 -2.438", "H -2.072 0.346 -3.105", "H -0.822 -0.823 -1.160", "H -1.835 -0.858 1.571", "H -1.034 -0.975 3.022", "H -3.183 -1.200 0.163", "H -2.799 0.299 0.384", "H -0.391 1.482 0.681", "H -0.328 -0.171 1.801"]}, "run_times": ["search by a learned potential (OrbMol-v2) plus a model of solvation, 3 runs (11 to 22 atoms): 15 to 1,505 s each on 16 vCPUs (AMD EPYC, Intel Xeon).", "convergence of saddles, with the descents to their ends, by B3LYP-D4 in C-PCM water, in PySCF (22 atoms): 1,496 s on 8 vCPUs (Intel Xeon).", "relaxation of the lowest candidates by B3LYP-D4 in C-PCM water, in PySCF, 2 runs (22 atoms): 623 to 677 s each on 8 vCPUs (Intel Xeon).", "vibrations by B3LYP-D4 in C-PCM water, in PySCF, 3 runs (22 atoms): 663 to 1,127 s each on 16 vCPUs (AMD EPYC, Intel Xeon).", "relaxation of the lowest candidates by B3LYP-D4 in C-PCM water, in PySCF, 5 runs (2 to 11 atoms): 12 to 129 s each on 4 vCPUs (AMD EPYC).", "vibrations by B3LYP-D4 in C-PCM water, in PySCF, 5 runs (2 to 11 atoms): 7 to 201 s each on 4 vCPUs (AMD EPYC).", "search by a learned potential (OrbMol-v2) plus a model of solvation, 3 runs (2 to 8 atoms): 12 to 18 s each on 4 vCPUs (AMD EPYC).", "def2-TZVPD single points in PySCF, in four functionals in SMD water, and in ωB97M-V also in C-PCM and a vacuum, 8 runs (2 to 22 atoms): 28 to 922 s each on 4 vCPUs (AMD EPYC, Intel Xeon)."]}